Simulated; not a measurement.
{"formula": "FrRb5Zn2O5", "space_group": "Cm", "property": "orbital make-up of the electronic states", "method": {"name": "r²SCAN, with Löwdin's projections of the states", "program": "our DFT code", "known_error": "In our tests on 61 crystals, our DFT code and VASP agreed within 0.05 eV on a centre and 1 point on a share nine times in ten, but another choice of orbitals often changes a share by 10 to 60% of itself, and typically moves a centre by 0.1 eV, or by 0.3 for an early metal's d and 0.7 for a metal's p."}, "notes": ["Our DFT code projects the states on free atoms' orbitals, made orthogonal by Löwdin's method, and our own script averages over energy, so counts and shares are approximate.", "A shell's centre is the mean energy of the middle 80% of its filled states, over all its element's atoms, and its marks are the means around their 10% and 90% points. Its count includes its share of the bonds, so a formally empty shell has one too.", "What a shell has below the lowest energy that is counted, as in the 2s bands of N, O and F, is left out, so its count can be short.", "In our tests against measurement (in arXiv:1505.05245 and arXiv:2007.11150), r²SCAN put the d states of Zn and Cd 1.6 to 3.2 eV too high.", "Energies are from the valence-band top, and states are counted down to −12 eV, or −17 for Rb 4p and Zn 3d. A shell may have gaps between its marks, so its centre is a mean and needn't be a level. Weight in a distant band can pull a mark far out, and the centre too.", "The shares of the highest filled and the lowest empty state are means over any states that are degenerate with them. Those within 0.3 eV can differ, since a flatter band nearby can outweigh that state.", "These states are calculated without spin–orbit coupling, which would split Rb 4p.", "The remaining notes are on the crystal's structure and ground state.", "Nearly all the compounds of Fr from which the hull is built are copies of like elements' compounds, so a missing competing phase is likelier than usual.", "The gap of an oxide of Zn, Cd, In or tetravalent Sn in r²SCAN is often half the real one."], "caution": "Some of these results are doubtful; see the notes after them.", "structure": {"cell": {"a": 7.107, "b": 12.014, "c": 6.93, "beta": 92.85}, "sites": [["Fr", "2a", 0, 0, 0], ["Rb", "2a", 0.3073, 0, 0.614], ["Rb", "4b", 0.1575, 0.2831, 0.7859], ["Rb", "4b", 0.1619, 0.2674, 0.2951], ["Zn", "2a", 0.4553, 0, 0.1216], ["Zn", "2a", 0.8523, 0, 0.4918], ["O", "2a", 0.6082, 0, 0.3582], ["O", "4b", 0.3661, 0.1357, 0.0169], ["O", "4b", 0.4627, 0.3633, 0.5592]], "relaxed_in": "r²SCAN", "starting_structure": "a guess, made by putting other elements into another crystal's structure, with its cell estimated from like compounds, by learned potentials and a fit to DFT's volumes"}, "values": {"filled_shells": {"Rb 4p": {"electrons_per_atom": 6.0, "centre_eV": -10.66, "lower_mark_eV": -11.1, "upper_mark_eV": -10.2}, "Zn 3d": {"electrons_per_atom": 9.9, "centre_eV": -5.09, "lower_mark_eV": -5.4, "upper_mark_eV": -3.4}, "O 2p": {"electrons_per_atom": 5.4, "centre_eV": -1.18, "lower_mark_eV": -3.7, "upper_mark_eV": -0.2}}, "shares_within_0.3_eV_of_the_valence_band_top_percent": {"O 2p": 82, "Zn 3d": 13, "the rest": 5}, "shares_within_0.3_eV_of_the_conduction_band_bottom_percent": {"O 2p": 8, "Zn 3d": 2, "the rest": 90}, "shares_of_the_highest_filled_state_percent": {"O 2p": 84, "Zn 3d": 12, "the rest": 4}, "shares_of_the_lowest_empty_state_percent": {"O 2p": 5, "Zn 3d": 2, "the rest": 93}}, "ground_state": {"method": "r²SCAN", "program": "our DFT code", "energy_above_hull_meV_per_atom": 0, "magnetic_order": "none"}, "notes_on_the_results": {"notes": ["The highest energy at which Rb 4p holds most of the states is −9.96 eV, and the next band begins 1.95 eV above that.", "The rest of the states lies in shells that aren't named, such as most elements' outer s, or in no orbital, as between the atoms. At the conduction-band bottom it is so large that the named shells are a poor description. Most metals' empty p shells aren't projected on, so their neighbours' counts and shares take in part of that weight."]}, "run_times": {"this_property": ["Our DFT code, r²SCAN single point with density of states (13 atoms, 4×4×4 k-mesh, 648-point k-mesh for the density of states): 78 s on 16 vCPUs (Intel Xeon)."]}}